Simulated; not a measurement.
{"formula": "CaPdGa3", "space_group": "I4mm", "property": "Bader charges", "method": {"name": "r²SCAN, with Bader's analysis of the density", "program": "our DFT code", "known_error": "In our tests on over 100 crystals, our DFT code's and VASP's mean charges of an element differed by 0.01 e in the median, and by about 0.3 e at most, in perchlorates, where our DFT code's match a calculation with all the electrons."}, "notes": ["Sites are numbered by element in the order of the structure's list, and are given only where an element's atoms differ by 0.05 e or more.", "A Bader charge is not an oxidation state: in a salt it's usually smaller, and in an alloy it also counts how the atoms share the space.", "Our own script averages the atoms' charges, and gives any maximum of the density on a bond between two like atoms of a non-metal or metalloid to those atoms.", "Electrons between the atoms, as in an electride, count as an atom's unless the density has a maximum there."], "values": {"mean_charges_e": {"Ca": 1.42, "Pd": -1.09, "Ga": -0.11}, "charges_of_unlike_sites_e": {"Ga1": -0.42, "Ga2": 0.05}, "mean_basin_volumes_Å3": {"Ca": 14.3, "Pd": 24.0, "Ga": 19.3}}, "structure": {"cell": {"a": 4.206, "c": 10.881}, "sites": [["Ca", "2a", 0, 0, 0], ["Pd", "2a", 0, 0, 0.3785], ["Ga", "2a", 0, 0, 0.6054], ["Ga", "4b", 0, 0.5, 0.2514]], "relaxed_in": "r²SCAN", "starting_structure": "a calculated one from the Alexandria database"}, "ground_state": {"method": "r²SCAN", "program": "our DFT code", "energy_above_hull_meV_per_atom": 37, "magnetic_order": "none"}, "notes_on_the_results": {"notes": ["The remaining notes are on the crystal's structure and ground state.", "The crystal lies 37 meV per atom above another structure of this formula, one built by analogy with a form of SrPdGa₃, in space group Cmcm."]}, "run_times": {"this_property": ["Our DFT code, r²SCAN single point with Bader charges (5 atoms, 864 k-points): 33 s on 4 vCPUs (Intel Xeon)."]}}